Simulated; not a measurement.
{"material": "amorphous SiO₂/largely crystalline HfO₂ with an oxide layer of 50% Gd and 50% Ta", "family": "dipole layers between amorphous silica and largely crystalline hafnia", "design": {"dopant": "Gd", "codopant": "Ta", "share": 50}, "added_cations_1e14_per_cm2": {"Gd": 3.63, "Ta": 3.63}, "method": "Learned potentials made this structure. NEP89 quenched the two films, and PET-MAD relaxed them, and then, with every mass set to 25 u, melted the middle of the stack at 5000 K, held it at 3200 K for 4.5 ps, cooled it to 1400 K in 9 ps and then to 100 K, and relaxed it. r²SCAN in VASP at 420 eV (PAW, Γ point, dipole correction) then relaxed it for up to 12 steps, towards 0.12 eV/Å. Atoms tagged 0 stayed where the potentials put them, and those tagged 2 moved as one body. A threshold shift is the vacuum step of a blank, which is the same stack with a layer of HfO₂, less this stack's. The learned potential is poor for open 4f shells, so it melted Y in place of Gd, and only the DFT relaxation tells the two apart. There Gd is trivalent, with its 4f electrons held in the core, so their levels are left out of the gap. Our DFT code has no PAW file of Eu, Gd or Yb with 4f in the core, so VASP calculated these cells. The undoped ones are our DFT code's.", "check_against_measurements": "This method missed its check: for six elements, differences between mean shifts were 0.32 V off, where 0.25 was allowed and predicting no change gives 0.44. That supports a large change's direction, and not its size. The other quantities are unchecked. Measured with Gd alone, in other stacks: about −0.35 V from a cap of unknown dose, though +0.11 V without the gate's silicon overlayer (Caraveo-Frescas et al., Applied Physics Letters, 2012).", "limits": "There is no silicon channel, gate metal or fixed charge, and the layer was put at the interface by hand. The potentials have no explicit long-range electrostatics. PET-MAD's energies favour large dipoles more than r²SCAN's do, so it probably exaggerates differences between layers. The slab's free faces can set its gap. The melt's height is fixed by an assumed volume for each oxide, which the added thickness mostly repeats.", "note": "This is one small glass. Its step scatters from glass to glass by 0.6 to 1.2 V, depending on the layer, so only the mean of many is a prediction. A state's shares are of its weight inside VASP's PAW spheres, and another division would give other shares.", "zero_of_the_shifts": "The blank only adds HfO₂ to HfO₂, which should shift nothing, yet its vacuum step lies 0.26 ± 0.05 V from that of the stack with no layer, for an unknown cause. So the zero of these shifts is unsure by about that much, and those from the blank were mostly more negative than the measured ones. This layer's mean shift is negative from the blank and positive from the stack with no layer, so the calculation doesn't show which way it moves a threshold.", "threshold_shift_of_all_cells_V": {"mean": -0.164, "standard_error": 0.07, "cells": 128, "mean_from_the_stack_with_no_layer": 0.1}, "r2SCAN": {"vacuum_step_hafnia_less_silica_eV": -1.825, "slab_gap_eV": 3.528, "highest_filled_state_shares": {"O": 0.91, "Si": 0.0, "Hf": 0.0, "Gd": 0.08, "Ta": 0.0}, "lowest_empty_state_shares": {"O": 0.14, "Si": 0.0, "Hf": 0.13, "Gd": 0.05, "Ta": 0.68}, "threshold_shift_V": 0.13, "largest_force_left_eV_per_angstrom": 0.234, "dopants": {"Gd": {"effective_coordination_number": 4.12, "oxygen_bond_angstrom": 2.235, "share_of_its_oxygens_on_Si": 0.14, "share_of_its_oxygens_on_Hf": 0.64}, "Ta": {"effective_coordination_number": 5.25, "oxygen_bond_angstrom": 1.961, "share_of_its_oxygens_on_Si": 0.0, "share_of_its_oxygens_on_Hf": 0.81}}, "Si_O_Si_bridges": 46, "oxygens_on_one_Si": 4, "O_O_bonds": 0}, "structure_from_the_learned_potentials": {"cell_angstrom": [10.5, 10.5, 30.0], "elements": "O O O O O Si Si O O O O O O O Si O O Si O O O Si Si Si Si O O Si O O O Si O Si O O O O O O O Si O O O Si O Si O O Si Si O O Si O Si O O Si Si O O O Si O Si O O Si O Si O O O O Hf Hf O Hf Hf O O O O O O O O Hf O O Hf Hf O Hf O Hf Hf O O O Hf O Hf Hf O Hf O Hf O O O O Hf O Hf Hf O Hf O Hf O Hf O O O O O O O O O O O O O O O Hf Hf Hf O O O O Gd O Ta Gd O O O O Ta O Gd O O O O Ta Ta O O O O Gd", "tags": "000100001100000111100001011101001111100100100110101111101101001110011110211212212211111222212122211111211222112122121222111211122212112221212112111111111111111111111111", "positions_angstrom": [[8.595, 2.858, 5.464], [7.49, 2.323, 7.774], [4.572, 2.184, 8.058], [4.499, 6.284, 12.307], [8.938, 7.068, 8.715], [7.246, 3.088, 6.365], [4.482, 1.883, 6.469], [7.182, 4.684, 6.647], [7.89, 3.01, 11.896], [4.507, 0.08, 9.841], [0.291, 10.341, 8.128], [3.583, 8.041, 6.012], [9.866, 8.601, 6.422], [5.073, 6.066, 6.576], [10.054, 2.414, 6.066], [0.527, 7.53, 11.724], [1.907, 5.472, 12.363], [4.822, 1.641, 9.56], [3.83, 2.404, 10.574], [5.875, 2.416, 5.785], [7.478, 7.368, 6.614], [3.532, 6.531, 6.616], [8.811, 2.454, 8.696], [4.383, 7.923, 12.291], [6.568, 6.095, 7.151], [8.907, 3.755, 9.629], [2.931, 1.224, 12.698], [4.012, 2.288, 12.186], [2.935, 6.519, 8.137], [3.394, 5.0, 10.25], [10.207, 0.818, 5.728], [3.209, 9.513, 6.6], [3.762, 3.799, 12.718], [0.702, 9.129, 11.412], [0.838, 9.962, 12.804], [2.313, 0.05, 14.916], [9.007, 1.153, 9.606], [2.65, 5.409, 5.802], [6.499, 6.269, 8.772], [6.334, 1.925, 10.081], [4.184, 0.282, 6.224], [2.167, 3.931, 6.343], [0.981, 5.728, 9.841], [8.343, 9.506, 8.241], [10.048, 2.59, 7.676], [7.655, 6.828, 9.786], [5.542, 1.881, 12.564], [9.527, 10.202, 9.138], [7.761, 5.655, 10.907], [0.786, 3.398, 5.64], [3.438, 5.152, 11.88], [1.655, 0.686, 13.565], [9.906, 9.46, 10.501], [3.959, 8.2, 10.712], [0.66, 5.935, 11.427], [2.064, 4.099, 7.978], [3.384, 9.41, 9.804], [3.294, 8.298, 13.44], [1.741, 9.798, 6.004], [8.603, 4.283, 11.122], [8.673, 8.107, 7.446], [3.147, 9.31, 8.202], [1.935, 9.644, 10.486], [5.776, 8.704, 12.547], [7.282, 9.04, 11.982], [3.262, 2.797, 5.939], [2.335, 5.307, 9.048], [7.314, 8.21, 10.543], [7.392, 0.194, 11.795], [6.867, 1.715, 11.616], [7.439, 4.611, 18.707], [0.245, 10.005, 6.538], [3.943, 2.697, 24.469], [2.397, 2.67, 20.67], [10.166, 8.152, 18.637], [1.502, 2.696, 24.53], [6.155, 6.231, 19.269], [2.651, 4.445, 24.104], [9.151, 7.945, 22.516], [6.319, 2.809, 18.905], [0.062, 6.195, 23.006], [9.192, 9.7, 24.466], [2.202, 1.19, 18.686], [10.229, 6.222, 20.919], [5.044, 2.596, 20.59], [5.104, 9.867, 20.945], [10.323, 2.699, 20.69], [9.191, 2.7, 24.468], [6.75, 2.697, 24.523], [2.65, 0.945, 24.103], [6.431, 0.948, 22.705], [4.988, 6.128, 20.911], [7.897, 4.447, 24.097], [3.514, 4.38, 20.395], [1.501, 9.694, 24.529], [0.064, 2.697, 23.0], [9.154, 0.954, 22.512], [9.009, 4.585, 20.326], [8.841, 0.947, 20.42], [10.342, 4.506, 18.837], [7.776, 9.543, 20.387], [2.953, 2.566, 15.875], [2.65, 7.944, 24.106], [2.397, 4.004, 18.568], [9.254, 7.96, 20.416], [5.312, 6.198, 22.996], [6.426, 4.448, 22.706], [7.898, 7.946, 24.098], [6.542, 6.55, 17.303], [3.471, 0.784, 16.823], [3.903, 0.948, 22.518], [6.84, 7.94, 15.031], [6.75, 6.198, 24.521], [3.944, 9.7, 24.475], [3.556, 0.954, 20.397], [3.902, 7.951, 22.519], [1.179, 9.594, 18.892], [7.9, 0.948, 24.095], [1.179, 0.946, 22.714], [0.066, 9.695, 22.999], [2.491, 6.011, 20.611], [3.437, 7.749, 20.423], [7.82, 6.47, 20.309], [5.313, 2.697, 22.997], [4.005, 7.369, 16.182], [10.105, 0.822, 18.856], [5.104, 8.008, 19.138], [1.177, 4.448, 22.718], [1.503, 6.195, 24.536], [3.946, 6.198, 24.472], [4.868, 4.672, 18.752], [6.751, 9.698, 24.524], [2.189, 5.109, 16.251], [9.124, 10.046, 15.783], [9.148, 4.453, 22.513], [3.899, 4.451, 22.516], [9.192, 6.196, 24.477], [5.578, 4.583, 15.805], [1.179, 7.942, 22.717], [2.569, 8.523, 15.326], [5.312, 9.698, 23.0], [3.878, 4.114, 16.825], [4.605, 0.268, 18.709], [6.428, 7.948, 22.707], [9.953, 4.898, 11.85], [4.727, 9.916, 16.036], [9.087, 8.177, 14.889], [0.31, 2.583, 17.118], [7.28, 4.811, 16.586], [1.017, 6.352, 17.703], [6.87, 9.12, 17.664], [10.322, 9.715, 20.87], [0.688, 1.911, 13.921], [2.198, 7.768, 18.823], [0.956, 2.775, 18.992], [8.48, 8.565, 12.917], [1.066, 3.487, 15.257], [8.728, 5.431, 15.679], [2.514, 9.673, 20.465], [7.535, 2.925, 16.943], [4.794, 2.388, 17.568], [6.154, 9.784, 19.273], [5.698, 8.249, 16.352], [7.262, 0.958, 18.864], [2.192, 9.703, 17.173], [0.848, 7.605, 15.72], [7.849, 2.798, 20.434], [8.957, 1.164, 16.963]]}, "structure_after_r2SCAN": {"cell_angstrom": [10.5, 10.5, 30.0], "elements": "O O O O O Si Si O O O O O O O Si O O Si O O O Si Si Si Si O O Si O O O Si O Si O O O O O O O Si O O O Si O Si O O Si Si O O Si O Si O O Si Si O O O Si O Si O O Si O Si O O O O Hf Hf O Hf Hf O O O O O O O O Hf O O Hf Hf O Hf O Hf Hf O O O Hf O Hf Hf O Hf O Hf O O O O Hf O Hf Hf O Hf O Hf O Hf O O O O O O O O O O O O O O O Hf Hf Hf O O O O Gd O Ta Gd O O O O Ta O Gd O O O O Ta Ta O O O O Gd", "tags": "000100001100000111100001011101001111100100100110101111101101001110011110211212212211111222212122211111211222112122121222111211122212112221212112111111111111111111111111", "positions_angstrom": [[8.595, 2.858, 5.464], [7.49, 2.323, 7.774], [4.572, 2.184, 8.058], [4.48, 6.288, 12.318], [8.938, 7.068, 8.715], [7.246, 3.088, 6.365], [4.482, 1.883, 6.469], [7.182, 4.684, 6.647], [7.832, 3.034, 11.918], [4.458, 0.11, 9.875], [0.291, 10.341, 8.128], [3.583, 8.041, 6.012], [9.866, 8.601, 6.422], [5.073, 6.066, 6.576], [10.054, 2.414, 6.066], [0.501, 7.48, 11.751], [1.868, 5.413, 12.387], [4.812, 1.655, 9.554], [3.836, 2.474, 10.538], [5.875, 2.416, 5.785], [7.478, 7.368, 6.614], [3.532, 6.531, 6.616], [8.811, 2.454, 8.696], [4.408, 7.93, 12.191], [6.568, 6.095, 7.151], [8.87, 3.753, 9.639], [2.778, 1.296, 12.551], [3.955, 2.297, 12.143], [2.935, 6.519, 8.137], [3.381, 5.022, 10.265], [10.207, 0.818, 5.728], [3.209, 9.513, 6.6], [3.721, 3.8, 12.726], [0.684, 9.072, 11.393], [0.79, 9.921, 12.772], [2.383, 0.084, 14.756], [9.022, 1.156, 9.614], [2.65, 5.409, 5.802], [6.499, 6.269, 8.772], [6.323, 1.935, 10.079], [4.184, 0.282, 6.224], [2.167, 3.931, 6.343], [0.973, 5.708, 9.847], [8.343, 9.506, 8.241], [10.048, 2.59, 7.676], [7.651, 6.843, 9.772], [5.472, 1.856, 12.546], [9.527, 10.202, 9.138], [7.781, 5.694, 10.921], [0.786, 3.398, 5.64], [3.423, 5.16, 11.887], [1.582, 0.677, 13.481], [9.911, 9.419, 10.47], [4.038, 8.152, 10.603], [0.634, 5.899, 11.423], [2.064, 4.099, 7.978], [3.394, 9.39, 9.786], [3.278, 8.373, 13.253], [1.741, 9.798, 6.004], [8.564, 4.287, 11.126], [8.673, 8.107, 7.446], [3.147, 9.31, 8.202], [1.95, 9.535, 10.499], [5.788, 8.713, 12.477], [7.286, 9.061, 11.909], [3.262, 2.797, 5.939], [2.335, 5.307, 9.048], [7.28, 8.246, 10.467], [7.375, 0.219, 11.79], [6.825, 1.726, 11.618], [7.547, 4.638, 18.344], [0.245, 10.005, 6.538], [4.059, 2.738, 24.08], [2.538, 2.732, 20.306], [10.306, 8.193, 18.307], [1.617, 2.738, 24.14], [6.278, 6.261, 18.886], [2.767, 4.487, 23.715], [9.267, 7.987, 22.126], [6.458, 2.83, 18.523], [0.178, 6.236, 22.616], [9.308, 9.742, 24.076], [2.357, 1.266, 18.32], [10.351, 6.269, 20.54], [5.177, 2.645, 20.232], [5.216, 9.852, 20.571], [10.455, 2.697, 20.343], [9.307, 2.741, 24.079], [6.866, 2.739, 24.133], [2.766, 0.987, 23.714], [6.546, 0.99, 22.315], [5.136, 6.186, 20.539], [8.013, 4.489, 23.707], [3.657, 4.437, 20.02], [1.617, 9.735, 24.139], [0.18, 2.739, 22.61], [9.269, 0.995, 22.122], [9.095, 4.64, 19.974], [8.982, 1.009, 20.028], [10.422, 4.518, 18.521], [7.922, 9.591, 20.026], [3.094, 2.631, 15.498], [2.766, 7.986, 23.716], [2.512, 4.103, 18.227], [9.363, 8.003, 20.048], [5.428, 6.239, 22.606], [6.542, 4.49, 22.316], [8.013, 7.988, 23.708], [6.71, 6.575, 16.966], [3.59, 0.854, 16.488], [4.019, 0.99, 22.128], [6.969, 7.91, 14.747], [6.866, 6.24, 24.132], [4.059, 9.742, 24.086], [3.689, 1.022, 20.022], [4.018, 7.993, 22.129], [1.297, 9.632, 18.582], [8.016, 0.99, 23.706], [1.295, 0.988, 22.324], [0.182, 9.737, 22.609], [2.663, 6.078, 20.217], [3.612, 7.842, 20.053], [7.955, 6.506, 19.908], [5.429, 2.739, 22.607], [4.126, 7.381, 15.94], [10.259, 0.908, 18.463], [5.247, 8.044, 18.731], [1.293, 4.49, 22.329], [1.619, 6.236, 24.147], [4.062, 6.239, 24.083], [4.993, 4.724, 18.383], [6.867, 9.74, 24.134], [2.385, 5.176, 15.92], [9.411, 9.993, 15.535], [9.264, 4.495, 22.124], [4.015, 4.493, 22.126], [9.308, 6.238, 24.088], [5.716, 4.613, 15.448], [1.294, 7.983, 22.327], [2.666, 8.538, 15.175], [5.428, 9.74, 22.61], [4.021, 4.15, 16.463], [4.753, 0.337, 18.364], [6.544, 7.99, 22.317], [9.943, 4.851, 11.854], [4.845, 9.953, 15.714], [9.27, 8.102, 14.687], [0.531, 2.734, 16.751], [7.418, 4.84, 16.225], [1.205, 6.293, 17.529], [7.033, 9.148, 17.317], [10.453, 9.757, 20.486], [0.555, 1.841, 13.893], [2.335, 7.852, 18.533], [1.091, 2.82, 18.647], [8.539, 8.579, 12.751], [1.215, 3.69, 14.805], [8.921, 5.409, 15.341], [2.649, 9.759, 20.118], [7.639, 2.954, 16.606], [4.913, 2.438, 17.221], [6.309, 9.839, 18.906], [5.813, 8.288, 16.042], [7.403, 1.008, 18.525], [2.388, 9.73, 16.935], [1.004, 7.566, 15.542], [7.986, 2.85, 20.056], [9.249, 1.295, 16.452]]}, "run_times": ["melt and quench of 2 cells with the learned potential PET-MAD, 64 runs (168 atoms): 2,312 to 5,656 s each on 4 vCPUs (AMD EPYC, Intel Xeon).", "r²SCAN relaxation in VASP, 128 runs (168 atoms): 1,260 to 5,704 s each on 16 vCPUs (AMD EPYC, Intel Xeon).", "HSE06 single point in VASP, 4 runs (168 atoms): 2,047 to 4,325 s each on 16 vCPUs (AMD EPYC)."]}